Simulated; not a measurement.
{"formula": "BaAgZnSn2", "space_group": "I-4m2", "property": "orbital make-up of the electronic states", "method": {"name": "r²SCAN, with Löwdin's projections of the states", "program": "our DFT code", "known_error": "In our tests on 61 crystals, our DFT code and VASP agreed within 0.05 eV on a centre and 1 point on a share nine times in ten, but another choice of orbitals often changes a share by 10 to 60% of itself, and typically moves a centre by 0.1 eV, or by 0.3 for an early metal's d and 0.7 for a metal's p."}, "notes": ["Our DFT code projects the states on free atoms' orbitals, made orthogonal by Löwdin's method, and our own script averages over energy, so counts and shares are approximate.", "A shell's centre is the mean energy of the middle 80% of its filled states, over all its element's atoms, and its marks are the means around their 10% and 90% points. Its count includes its share of the bonds, so a formally empty shell has one too.", "In our tests against measurement (in arXiv:1505.05245 and arXiv:2007.11150), r²SCAN put the d states of Zn and Cd 1.6 to 3.2 eV too high.", "Energies are from the Fermi level, and states are counted down to −12 eV, or −17 for Ba 5p, Zn 3d, Sn 5s and Sn 5p. A shell may have gaps between its marks, so its centre is a mean and needn't be a level. Weight in a distant band can pull a mark far out, and the centre too.", "Densities of states are of both spins, and are converged to about 5%, except beside narrow peaks and in dips. Those at the Fermi level are averaged over about 0.1 eV, so beside a steep edge they take in its tail.", "The rest of the states lies in shells that aren't named, such as most elements' outer s, or in no orbital, as between the atoms. Most metals' empty p shells aren't projected on, so their neighbours' counts and shares take in part of that weight.", "The empty d shell of Ba is projected on for the shares, and not for the counts.", "The d shell of Ba is wide enough to take in part of the neighbours' states, so its weight at the Fermi level can be too high.", "These states are calculated without spin–orbit coupling, which would split Ba 5p and Sn 5p."], "values": {"filled_shells": {"Ba 5p": {"electrons_per_atom": 6.0, "centre_eV": -13.8, "lower_mark_eV": -13.9, "upper_mark_eV": -13.5}, "Ag 4d": {"electrons_per_atom": 9.8, "centre_eV": -5.05, "lower_mark_eV": -5.6, "upper_mark_eV": -4.2}, "Zn 3d": {"electrons_per_atom": 10.0, "centre_eV": -7.52, "lower_mark_eV": -7.8, "upper_mark_eV": -7.2}, "Sn 5s": {"electrons_per_atom": 1.6, "centre_eV": -7.42, "lower_mark_eV": -9.0, "upper_mark_eV": -2.7}, "Sn 5p": {"electrons_per_atom": 3.6, "centre_eV": -2.41, "lower_mark_eV": -6.1, "upper_mark_eV": -0.6}}, "states_at_the_fermi_level_per_eV_per_atom": 0.32, "mean_states_per_eV_per_atom_in_ranges_from_the_fermi_level": {"−1.5 to 0 eV": 0.46, "−0.3 to 0 eV": 0.35, "0 to 0.3 eV": 0.28, "0 to 1.5 eV": 0.31}, "shares_at_the_fermi_level_percent": {"Sn 5p": 54, "Ba 5d": 24, "Ag 4d": 4, "Sn 5s": 3, "Zn 3d": 1, "the rest": 13}, "states_at_the_fermi_level_per_eV_per_atom_of_its_element": {"Ba 5d": 0.39, "Ag 4d": 0.063, "Zn 3d": 0.009, "Sn 5s": 0.026, "Sn 5p": 0.43}}, "structure": {"cell": {"a": 4.783, "c": 11.577}, "sites": [["Ba", "2a", 0, 0, 0], ["Ag", "2c", 0, 0.5, 0.25], ["Zn", "2d", 0, 0.5, 0.75], ["Sn", "4e", 0, 0, 0.3745]], "relaxed_in": "r²SCAN", "starting_structure": "a calculated one from the Open Quantum Materials Database"}, "ground_state": {"method": "r²SCAN", "program": "our DFT code", "energy_above_hull_meV_per_atom": 9, "magnetic_order": "none"}, "notes_on_the_results": {"notes": ["Within 1.5 eV of the Fermi level the density of states, per eV and atom and averaged over about 0.1 eV, is highest (0.68) at −1.15 eV. Within 1.5 eV of the Fermi level it is lowest (0.18) at +0.45 eV."]}, "run_times": {"this_property": ["Our DFT code, r²SCAN single point with density of states, 2 runs (5 atoms, 8×8×8 k-mesh, 15×15×15 k-mesh for the density of states): 66 to 68 s each on 4 vCPUs (AMD EPYC).", "Of these, the runs added for the analysis of the shells (methods run: r²SCAN) used 4.4 vCPU-minutes.", "Of these, the runs added for the analysis of the Fermi level (methods run: r²SCAN) used 4.5 vCPU-minutes.", "A calculation may also rest on runs that weren't added for it."]}}